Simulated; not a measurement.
{"formula": "V4As3", "space_group": "C2/m", "property": "orbital make-up of the electronic states", "method": {"name": "r²SCAN, with Löwdin's projections of the states", "program": "our DFT code", "known_error": "In our tests on 61 crystals, our DFT code and VASP agreed within 0.05 eV on a centre and 1 point on a share nine times in ten, but another choice of orbitals often changes a share by 10 to 60% of itself, and typically moves a centre by 0.1 eV, or by 0.3 for an early metal's d and 0.7 for a metal's p."}, "notes": ["Our DFT code projects the states on free atoms' orbitals, made orthogonal by Löwdin's method, and our own script averages over energy, so counts and shares are approximate.", "A shell's centre is the mean energy of the middle 80% of its filled states, over all its element's atoms, and its marks are the means around their 10% and 90% points. Its count includes its share of the bonds, so a formally empty shell has one too.", "Energies are from the Fermi level, and states are counted down to −17 eV. A shell may have gaps between its marks, so its centre is a mean and needn't be a level. Weight in a distant band can pull a mark far out, and the centre too.", "Densities of states are of both spins, and are converged to about 5%, except beside narrow peaks and in dips. Those at the Fermi level are averaged over about 0.1 eV, so beside a steep edge they take in its tail.", "The rest of the states lies in shells that aren't named, such as most elements' outer s, or in no orbital, as between the atoms. Most metals' empty p shells aren't projected on, so their neighbours' counts and shares take in part of that weight.", "The remaining notes are on the crystal's structure and ground state.", "r²SCAN can give a metal moments that are too large, or that the real one lacks, and can choose the wrong order.", "r²SCAN's large moments on V made several metals' volumes over 5% too large in our tests."], "structure": {"cell": {"a": 13.839, "b": 3.375, "c": 9.47, "beta": 100.52}, "sites": [["V", "2a", 0, 0, 0], ["V", "2c", 0, 0, 0.5], ["V", "4i", 0.2217, 0, 0.1614], ["V", "4i", 0.3457, 0, 0.5575], ["V", "4i", 0.4374, 0, 0.2814], ["As", "4i", 0.0686, 0, 0.2652], ["As", "4i", 0.1834, 0, 0.6527], ["As", "4i", 0.3643, 0, 0.0187]], "relaxed_in": "r²SCAN", "starting_structure": "a measured one from the Crystallography Open Database"}, "values": {"filled_shells": {"V 3d": {"electrons_per_atom": 4.0, "centre_eV": -1.9, "lower_mark_eV": -4.8, "upper_mark_eV": -0.4}, "As 4s": {"electrons_per_atom": 1.6, "centre_eV": -11.82, "lower_mark_eV": -12.8, "upper_mark_eV": -9.4}, "As 4p": {"electrons_per_atom": 3.8, "centre_eV": -3.98, "lower_mark_eV": -5.9, "upper_mark_eV": -2.0}}, "states_at_the_fermi_level_per_eV_per_atom": 0.42, "mean_states_per_eV_per_atom_in_ranges_from_the_fermi_level": {"−1.5 to 0 eV": 0.83, "−0.3 to 0 eV": 0.55, "0 to 0.3 eV": 0.33, "0 to 1.5 eV": 0.78}, "shares_at_the_fermi_level_percent": {"V 3d": 87, "As 4p": 9, "the rest": 4}, "states_at_the_fermi_level_per_eV_per_atom_of_its_element": {"V 3d": 0.64, "As 4s": 0.005, "As 4p": 0.089}}, "ground_state": {"method": "r²SCAN", "program": "our DFT code", "energy_above_hull_meV_per_atom": 0, "magnetic_order": "antiferromagnetic"}, "notes_on_the_results": {"notes": ["Within 1.5 eV of the Fermi level the density of states, per eV and atom and averaged over about 0.1 eV, is highest (1.24) at +1.40 eV. Within 1.5 eV of the Fermi level it is lowest (0.33) at +0.15 eV."]}, "run_times": {"this_property": ["Our DFT code, r²SCAN single point with density of states (28 atoms, 132 k-points, 665-point k-mesh for the density of states, spin-polarised): 18 min on 16 vCPUs (AMD EPYC)."]}}